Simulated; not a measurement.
{"fragment": "Mo(PhEt)2", "formula": "MoC16H20", "covered_by": "H*, 16 in the cell, or 9.1 a nm²", "abbreviations": {"PhEt": "ethylbenzene, C8H10"}, "face": "Mo(110)", "about": "Part of a network of reactions for the thermal atomic layer deposition of Mo on itself. The slab was cut from the crystal at rev-vdW-DF2's lattice (a = 3.149 Å), and is 6.7 Å thick, with its lowest 50% of atoms held. In rev-vdW-DF2's tests of this slab with Cl, CO and an adatom, a finer k-mesh than the energies' moved an energy of adsorption by up to 0.03 eV (1.5%), a wider cell (where the site was the same) by 0.02 eV (0.8%), and more held layers by 0.02 eV (0.9%), where the percentages are of those energies' mean size. ", "method": "Plane-wave PAW DFT in our DFT code. rev-vdW-DF2 made the structures and vibrations, from starts that learned potentials proposed, and r²SCAN+rVV10, optB88-vdW and RPBE are single points on those structures. optB88-vdW is close kin to rev-vdW-DF2, so their agreement shows little. RPBE has no dispersion, so it binds large fragments too weakly, to the slab and to each other. A star marks what is adsorbed. Energies are electronic, with no zero-point energy unless they say so. PET-MAD ran with D3 dispersion. The slab is Mo100, with its lowest 50 atoms held, in a cell of 1.75 nm² by 30 Å, with a dipole correction. Its k-mesh is 2×2 shifted for structures and 3×3 for energies, which are extrapolated from a Gaussian smearing of 0.2 eV. Each energy had a search for lower electronic states. rev-vdW-DF2's also tested for a magnet, and the other methods have spin only where it found one. In a bond or a structure the slab's atoms are marked (s) and the layer's (l), and z is from the slab's highest atom under the layer alone. Atoms count as bonded within 1.22 times the sum of their covalent radii plus 0.1 Å, and hollows of different stacking aren't told apart. Wavenumbers are with the slab held still, so by the reduced mass the stretch of a bond to one of its atoms is too low, by up to about half where that atom is much the lighter. The layer is held still too, so the stretch of a heavy atom's bond to one of its light atoms can be several times too low. The layer's copies are spectators, and whatever the equation names is added to them. Every structure has that same count, which stay whole on the slab but are arranged anew, and its energy is taken against the layer alone, as its own search arranged it, which needn't be the lowest way. What is added can squeeze the spectators into the rest of a small cell, which can cost more than on a wide face at this coverage. Only a metal atom that is added, bare or in a complex, may bond to spectators, and not if one of its ligands is their like. Any other bond to one counts as another species, and so as another step. Whether such a layer would form, or last at a process's temperature, isn't tested here.", "the_layer_alone_in_rev-vdW-DF2": {"copies_by_their_bonds": {"H to 3 Mo": 16}}, "known_errors": ["Against 9 binding energies of H, O and small molecules on Ru, Rh and Ir, derived from measurements, the mean absolute error was 0.33 eV (29% of the mean size) in rev-vdW-DF2, 0.49 (43%) in r²SCAN+rVV10, 0.33 (29%) in optB88-vdW and 0.29 (25%) in RPBE. In rev-vdW-DF2, all of them were too strong. RPBE's error is mostly that of NH₃ and two alkanes, which it binds too weakly or not at all. In rev-vdW-DF2, 7 differences between them of over 0.2 eV (0.61 on average) were 25% off, and 100% had the right sign. So rev-vdW-DF2 missed our pass mark (0.2 eV and 25%, with differences under 50% off and 85% right in sign). Trends between faces are barely tested. No measured case had a halogen, a precursor or a large ligand, or was on Mo or a compound.", "In all 26 whole reactions that were checked against tabulated enthalpies (of metal halides, carbonyls and RuO₄), all four methods put the way from the gaseous precursor to the film too far uphill, by a mean 1.6 to 1.9 eV a molecule (47% to 57% of the mean size). Their spread doesn't show this error, and how it's shared among the steps is unknown.", "That check is of clean faces. Among spectators only two values were checked, water's binding among O on Ru and CO's barrier to burning among O on Rh (with 0.44 of a layer, against the measured 0.5), and the mean absolute error was 0.18 eV (20% of the mean size) in rev-vdW-DF2, 0.33 (37%) in r²SCAN+rVV10, 0.18 (21%) in optB88-vdW and 0.27 (30%) in RPBE. These are too few for a pass.", "A lower arrangement may exist. A fragment that is no step's reactant has seldom had such a start.", "Of 161 random states and tops on covered faces, a search twice as long from another seed found one lower by over 0.1 eV for 29 (18%), by 1.12 eV at most, and only a higher one for 25. It found one for 1 of the 2 that had none.", "In 14 random cases with no spin in the narrower cells, VASP's r²SCAN+rVV10 gave the saddles' heights over their two ends within 0.008 eV of this program's on average (1.0% of their mean size), and 0.04 eV at worst."], "search": "The learned potential PET-MAD relaxed 56 starts, and then 32 changes to the lowest. The starts brought the free molecule down onto the layer or into a hole in it, or took its poses from the clean face, so a lower form may lie behind a barrier. One more had DFT's state on the clean face, held while the spectators settled. Another learned potential relaxed the lowest again. DFT relaxed 6 of the proposed structures.", "reaction": "Mo(PhEt)2(g) → Mo(PhEt)2*", "its_energy_eV": {"covered": {"rev-vdW-DF2": -1.95, "r²SCAN+rVV10": -2.25, "optB88-vdW": -1.86, "RPBE": 0.56, "range": "2.81 eV, 170% of their mean size (0.39 eV without RPBE)", "signs": "differ, but only by RPBE's"}, "clean": {"rev-vdW-DF2": -2.2, "r²SCAN+rVV10": -2.51, "optB88-vdW": -2.11, "RPBE": 0.21}}, "rise_from_the_clean_face_eV": {"rev-vdW-DF2": 0.25, "r²SCAN+rVV10": 0.26, "optB88-vdW": 0.25, "RPBE": 0.35, "range": "0.10 eV, 36% of their mean size (0.01 eV without RPBE)", "signs": "agree"}, "in_rev-vdW-DF2": {"bonded": "C to 1 Mo (×3); C to 3 Mo; C to 2 Mo", "bonded_on_the_clean_face": "C to 1 Mo (×3); C to 3 Mo; C to 2 Mo", "bonds_to_the_slab_Å": {"C10–Mo(s)": [2.31], "C12–Mo(s)": [2.44, 2.47, 2.64], "C14–Mo(s)": [2.26], "C16–Mo(s)": [2.55, 2.61], "C18–Mo(s)": [2.37]}, "own_bonds_Å": {"C2–C6": 1.52, "Mo1–C9": 2.24, "C6–C9": 1.5, "Mo1–C10": 2.3, "C9–C10": 1.45, "Mo1–C12": 2.47, "C10–C12": 1.5, "Mo1–C14": 2.18, "C12–C14": 1.5, "Mo1–C16": 2.35, "C14–C16": 1.47, "Mo1–C18": 2.33, "C9–C18": 1.46, "C16–C18": 1.48, "C20–C24": 1.53, "Mo1–C27": 2.31, "C24–C27": 1.51, "Mo1–C28": 2.24, "C27–C28": 1.43, "Mo1–C30": 2.27, "C28–C30": 1.44, "Mo1–C32": 2.31, "C30–C32": 1.41, "Mo1–C34": 2.23, "C32–C34": 1.43, "Mo1–C36": 2.27, "C27–C36": 1.42, "C34–C36": 1.44}, "bader_charge_e": -0.59, "bader_charges_e": {"Mo1": 1.12, "C2": 0.03, "C6": 0.06, "C9": -0.14, "C10": -0.31, "C12": -0.32, "C14": -0.34, "C16": -0.25, "C18": -0.27, "C20": 0.03, "C24": 0.06, "C27": -0.08, "C28": -0.15, "C30": -0.12, "C32": -0.1, "C34": -0.14, "C36": -0.13}, "work_function_eV": {"the_layer_alone": 4.84, "with_it": 3.74}, "wavenumbers_cm-1": "34 46 47 67 76 93 100 111 117 140 165 180 193 232 241 250 256 268 298 333 344 356 358 375 402 422 433 449 491 495 529 534 538 605 608 647 685 695 709 741 749 763 786 803 819 827 841 845 867 887 915 947 957 975 976 991 1001 1018 1021 1049 1055 1061 1069 1111 1119 1132 1160 1189 1197 1216 1247 1260 1262 1288 1302 1319 1335 1355 1356 1367 1371 1382 1392 1418 1426 1435 1440 1445 1448 1456 1474 2573 2738 2912 2932 2938 2942 2948 2987 2997 3003 3003 3018 3018 3050 3075 3076 3080 3085 3093 3102", "to_the_nearest_spectators_Å": ["H13–H(l) 2.32", "H3–H(l) 2.57", "H19–H(l) 2.58"], "structure_Å": "Mo1 0.00 0.00 4.02; C2 3.93 0.29 3.71; H3 4.24 -0.54 3.07; H4 3.48 -0.13 4.63; H5 4.83 0.84 3.99; C6 2.95 1.22 3.00; H7 3.49 1.64 2.11; H8 2.74 2.11 3.61; C9 1.63 0.61 2.61; C10 0.50 1.47 2.32; H11 0.53 2.52 2.64; C12 -0.81 0.89 1.86; H13 -1.67 1.55 2.12; C14 -1.05 -0.55 2.19; H15 -2.06 -0.95 2.32; C16 0.13 -1.41 2.15; H17 0.02 -2.48 2.39; C18 1.46 -0.83 2.41; H19 2.25 -1.50 2.74; C20 -3.02 -2.67 4.62; H21 -2.67 -3.40 5.36; H22 -4.04 -2.96 4.32; H23 -2.38 -2.77 3.72; C24 -3.01 -1.25 5.16; H25 -3.50 -0.57 4.44; H26 -3.62 -1.20 6.08; C27 -1.65 -0.66 5.49; C28 -1.50 0.76 5.50; H29 -2.36 1.39 5.29; C30 -0.24 1.36 5.83; H31 -0.15 2.45 5.87; C32 0.88 0.54 6.09; H33 1.85 1.00 6.30; C34 0.78 -0.87 5.92; H35 1.66 -1.50 6.05; C36 -0.50 -1.47 5.68; H37 -0.58 -2.56 5.60; Mo(s) 0.66 1.66 0.02; Mo(s) -1.09 -0.93 -0.03; Mo(s) -2.06 1.70 -0.07; Mo(s) 1.61 -0.95 0.04; H(l) -3.53 0.69 1.04; H(l) 5.73 0.01 1.05; H(l) 3.91 -2.55 1.06"}, "run_times": ["a search for a fragment's layers with the learned potential PET-MAD (142 atoms): 2,122 s on 16 vCPUs (AMD EPYC).", "anneals by molecular dynamics, and relaxations with a learned potential, and not DFT (116 atoms): 119 s on one shared H100.", "relaxations with a learned potential, and not DFT, 2 runs (116 to 153 atoms): 2 to 3 s each on one shared H100.", "rev-vdW-DF2 relaxation of a slab in our DFT code, 11 runs (116 to 153 atoms): 77 to 10,259 s each on 16 vCPUs (AMD EPYC, Intel Xeon).", "rev-vdW-DF2 single point on a slab in our DFT code, with a search for lower electronic states, 2 runs (116 atoms): 55 to 385 s each on 16 vCPUs (AMD EPYC).", "a search for a fragment's poses with the learned potential PET-MAD (137 atoms): 719 s on 16 vCPUs (AMD EPYC).", "a search for a fragment's poses among spectators with the learned potential PET-MAD, 2 runs (153 atoms): 416 to 458 s each on 16 vCPUs (AMD EPYC).", "a search for spectators' places around a held fragment with the learned potential PET-MAD (153 atoms): 142 s on 16 vCPUs (Intel Xeon).", "a run of our DFT code that needed more memory, 2 runs (116 to 153 atoms): 195 to 487 s each on 16 vCPUs (AMD EPYC, Intel Xeon).", "rev-vdW-DF2 single point on a slab in our DFT code, with a search for lower electronic states, 2 runs (116 to 153 atoms): 378 to 508 s each on 32 vCPUs (AMD EPYC, Intel Xeon).", "r²SCAN+rVV10 single point on a slab in our DFT code, with a search for lower electronic states, 2 runs (116 to 153 atoms): 373 to 444 s each on 16 vCPUs (AMD EPYC).", "optB88-vdW single point on a slab in our DFT code, with a search for lower electronic states, 2 runs (116 to 153 atoms): 99 to 233 s each on 16 vCPUs (AMD EPYC).", "RPBE single point on a slab in our DFT code, with a search for lower electronic states, 2 runs (116 to 153 atoms): 78 to 164 s each on 16 vCPUs (AMD EPYC).", "rev-vdW-DF2 force constants of an adsorbate by finite differences in our DFT code, 7 runs (153 atoms): 1,299 to 2,425 s each on 16 vCPUs (AMD EPYC, Intel Xeon)."]}